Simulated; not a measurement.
{"formula": "Ce2SnS5", "space_group": "Pbam", "property": "orbital make-up of the electronic states", "method": {"name": "r²SCAN, with Löwdin's projections of the states", "program": "our DFT code", "known_error": "In our tests on 61 crystals, our DFT code and VASP agreed within 0.05 eV on a centre and 1 point on a share nine times in ten, but another choice of orbitals often changes a share by 10 to 60% of itself, and typically moves a centre by 0.1 eV, or by 0.3 for an early metal's d and 0.7 for a metal's p."}, "notes": ["Our DFT code projects the states on free atoms' orbitals, made orthogonal by Löwdin's method, and our own script averages over energy, so counts and shares are approximate.", "A shell's centre is the mean energy of the middle 80% of its filled states, over all its element's atoms, and its marks are the means around their 10% and 90% points. Its count includes its share of the bonds, so a formally empty shell has one too.", "Energies are from the Fermi level, and states are counted down to −12 eV, or −17 for Ce 5d, Sn 5s, Sn 5p and S 3p. A shell may have gaps between its marks, so its centre is a mean and needn't be a level. Weight in a distant band can pull a mark far out, and the centre too.", "Densities of states are of both spins, and are converged to about 5%, except beside narrow peaks and in dips. Those at the Fermi level are averaged over about 0.1 eV, so beside a steep edge they take in its tail.", "The rest of the states lies in shells that aren't named, such as most elements' outer s, or in no orbital, as between the atoms. Most metals' empty p shells aren't projected on, so their neighbours' counts and shares take in part of that weight.", "The d shell of Ce is wide enough to take in part of the neighbours' states, so its weight in the filled states and at the Fermi level can be too high.", "These states are calculated without spin–orbit coupling, which would split Ce 4f and Sn 5p.", "The remaining notes are on the crystal's structure and ground state.", "r²SCAN leaves the 4f electron of trivalent Ce at the Fermi level, which can make an insulator a metal. A partly filled 4f shell has several states in r²SCAN, and a calculation can end in one that is up to 0.1 eV per atom above the lowest.", "r²SCAN can give a metal moments that are too large, or that the real one lacks, and can choose the wrong order."], "caution": "Some of these results are doubtful; see the notes after them.", "structure": {"cell": {"a": 7.896, "b": 11.331, "c": 3.975}, "sites": [["Ce", "4g", 0.0644, 0.33, 0], ["Sn", "2b", 0, 0, 0.5], ["S", "2d", 0, 0.5, 0.5], ["S", "4g", 0.1844, 0.0751, 0], ["S", "4h", 0.151, 0.7995, 0.5]], "relaxed_in": "r²SCAN", "starting_structure": "a calculated one from the Materials Project"}, "values": {"filled_shells": {"Ce 5d": {"electrons_per_atom": 1.7, "centre_eV": null, "lower_mark_eV": null, "upper_mark_eV": -2.3}, "Ce 4f": {"electrons_per_atom": 1.2, "centre_eV": -0.36, "lower_mark_eV": -2.5, "upper_mark_eV": 0.0}, "Sn 5s": {"electrons_per_atom": 1.2, "centre_eV": -8.66, "lower_mark_eV": -14.2, "upper_mark_eV": -5.2}, "Sn 5p": {"electrons_per_atom": 1.9, "centre_eV": null, "lower_mark_eV": null, "upper_mark_eV": -2.9}, "S 3p": {"electrons_per_atom": 4.6, "centre_eV": -3.23, "lower_mark_eV": -5.3, "upper_mark_eV": -1.6}}, "states_at_the_fermi_level_per_eV_per_atom": 0.19, "mean_states_per_eV_per_atom_in_ranges_from_the_fermi_level": {"−1.5 to 0 eV": 0.32, "−0.3 to 0 eV": 0.83, "0 to 0.3 eV": 0.075, "0 to 1.5 eV": 0.78}, "shares_at_the_fermi_level_percent": {"Ce 4f": 92, "S 3p": 4, "Ce 5d": 2, "Sn 5s": 2, "the rest": 1}, "states_at_the_fermi_level_per_eV_per_atom_of_its_element": {"Ce 5d": 0.015, "Ce 4f": 0.69, "Sn 5s": 0.023, "Sn 5p": 0.002, "S 3p": 0.011}}, "ground_state": {"method": "r²SCAN", "program": "our DFT code", "energy_above_hull_meV_per_atom": 0, "magnetic_order": "ferromagnetic", "kind_of_order_is_decided_in_this_method": false}, "notes_on_the_results": {"notes": ["Part of Ce 5d lies far down, among the s bands, which pull its lower mark down to −12.8 eV, and can pull its centre too, which comes out at −4.54 eV, so neither is given as a value.", "Part of Sn 5p lies far down, among the s bands, which pull its lower mark down to −13.5 eV, and can pull its centre too, which comes out at −6.72 eV, so neither is given as a value.", "Averaged over about 0.1 eV, the curve that gives the ranges' means has 0.523 at its own Fermi level, so the figures at the Fermi level depend much on how the states are smeared and sampled.", "Within 1.5 eV of the Fermi level the density of states, per eV and atom and averaged over about 0.1 eV, is highest (2.75) at +0.90 eV. It stays above half of that from +0.78 to +1.08 eV. Within 1.5 eV of the Fermi level it is lowest (0.003) at −0.50 eV.", "The remaining notes are on the crystal's structure and ground state.", "The magnetic order is undecided, since no other order was obtained on this structure."]}, "run_times": {"this_property": ["Our DFT code, r²SCAN single point with density of states (64 atoms, 60 k-points, 270-point k-mesh for the density of states, spin-polarised): 26 min on 32 vCPUs (AMD EPYC)."]}}